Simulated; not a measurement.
{"formula": "La5YBi6", "space_group": "C2/m", "property": "relaxed structure and formation energy", "method": {"name": "r²SCAN+rVV10", "program": "dft"}, "notes": ["A learned potential took the relaxation's first steps, and DFT finished it. No distortion of lower symmetry was looked for, except any that an order of spins or orbitals brings, so the crystal may be unstable against one.", "The values with spin–orbit coupling rest on a further run, with no atom moved. All the others leave it out.", "The hull is built from a list of measured and predicted phases of these elements, in the same method. Most of those were relaxed by a learned potential and then loosely by DFT, which in a few left the potential's cell as it was.", "In our tests the cohesive energies of 22 transition metals missed by 0.4 eV per atom on average, and a compound carries its elements' errors in proportion.", "Without spin–orbit coupling, which lowers free atoms of Tl, Pb, Bi and Po, the cohesive energy is too high.", "The states at the Fermi level are averaged over about 0.1 eV.", "A label such as La1 counts that element's sites, in the structure's order.", "The formation energy is relative to double hcp La, hcp Y (ferromagnetic in r²SCAN+rVV10, unlike the real metal; the moments lower that metal by about 40 meV per Y atom) and rhombohedral Bi.", "Our list of phases has no other structure of this formula, so none was compared."], "structure": {"cell": {"a": 8.049, "b": 13.941, "c": 8.051, "beta": 109.48}, "sites": [["La", "2a", 0, 0, 0], ["La", "4g", 0, 0.3312, 0], ["La", "4h", 0, 0.166, 0.5], ["Y", "2d", 0, 0.5, 0.5], ["Bi", "4i", 0.2562, 0, 0.7474], ["Bi", "8j", 0.2448, 0.3366, 0.7451]], "relaxed_in": "r²SCAN+rVV10", "before_relaxation": {"source": "a calculated one from the Alexandria database", "space_group": "C2/m", "cell": {"a": 8.09, "b": 14.012, "c": 8.09, "beta": 109.51}, "sites": [["La", "2a", 0, 0, 0], ["La", "4g", 0, 0.3312, 0], ["La", "4h", 0, 0.1658, 0.5], ["Y", "2d", 0, 0.5, 0.5], ["Bi", "4i", 0.256, 0, 0.7478], ["Bi", "8j", 0.245, 0.3364, 0.7452]]}}, "values": {"formation_energy_eV_per_atom": -1.27, "energy_above_hull_meV_per_atom": 8, "cohesive_energy_eV_per_atom": 4.67, "band_gap_eV": 0.0, "states_at_fermi_level_per_eV_per_atom": 0.09, "unenhanced_sommerfeld_coefficient_mJ_per_K2_per_mol_of_atoms": 0.21, "density_g_per_cm3": 7.94, "volume_Å3_per_atom": 35.49, "magnetic_order": "none", "formation_energy_with_spin_orbit_eV_per_atom": -1.26, "band_gap_with_spin_orbit_eV": 0.0, "states_at_fermi_level_with_spin_orbit_per_eV_per_atom": 0.17, "dimensions_of_bonding": 3, "is_polar": false, "nearest_neighbours_Å": {"Y–Bi": 3.22, "La–Bi": 3.29}, "neighbours": {"La1": "6 Bi (4 at 3.29 and 2 at 3.34 Å) [octahedron]", "La2": "6 Bi (2 at 3.29, 2 at 3.30 and 2 at 3.33 Å) [octahedron]", "La3": "6 Bi at 3.29 Å [octahedron]", "Y": "6 Bi (4 at 3.22 and 2 at 3.23 Å) [octahedron]", "Bi1": "1 Y at 3.23 Å and 5 La (2 at 3.29, 2 at 3.30 and 1 at 3.34 Å)", "Bi2": "1 Y at 3.22 Å and 5 La (4 at 3.29 and 1 at 3.33 Å)"}, "lowest_mixture_of_other_formulas": [{"formula": "LaBi", "space_group": "Fm-3m", "share_of_atoms": 0.833, "formation_energy_eV_per_atom": -1.305, "structure_is_from": "the Materials Project"}, {"formula": "YBi", "space_group": "Fm-3m", "share_of_atoms": 0.167, "formation_energy_eV_per_atom": -1.141, "structure_is_from": "the Materials Project"}], "energy_above_that_mixture_meV_per_atom": 8}, "notes_on_the_results": {"notes": ["The relaxed crystal is itself among the listed phases, one from Alexandria.", "No lower state came from starting with parallel spins.", "It has no gap, as the valence and conduction bands overlap, by at least 0.32 eV.", "With spin–orbit coupling it has no gap, as the valence and conduction bands overlap by at least 0.66 eV. Without it there is none, as they overlap by at least 0.32 eV. The two overlaps come from different k-points, so a change in them needn't all be the coupling's."], "on_the_method": {"known_error": "On compounds with a large volume per atom in our tests, it missed measured formation enthalpies by 0.06 eV per atom and volumes by 1.7% on average. Its competing phases and elements may have used any of our builds. Put on one zero, their energies agreed within 0.13 meV per atom in nine of ten, but about one magnetic run in fifty ended in another state."}}, "run_times": {"relaxation_and_ground_state": ["The learned potential PET-MAD, first guess at the structure, which DFT may not use (12 atoms): 14 s on 4 vCPUs (AMD EPYC).", "r²SCAN+rVV10 single point (12 atoms, 3×3×3 k-mesh, spin-polarised): 20 s on 4 vCPUs (AMD EPYC).", "r²SCAN+rVV10 single point, 3 runs (12 atoms, 84 k-points, light settings): from 9 s to 13 s (spin-polarised) on 16 vCPUs (AMD EPYC), summing to 34 s.", "r²SCAN+rVV10 relaxation, 2 runs (12 atoms): 18 s (96 k-points, 5 steps) and 20 s (6×6×6 k-mesh, 2 steps) on 16 vCPUs (AMD EPYC).", "r²SCAN+rVV10 single point with band energies, 2 runs (12 atoms, 96 k-points): 12 s (bands at 18 k-points) and 31 s (bands at 150 k-points) on 16 vCPUs (AMD EPYC).", "r²SCAN+rVV10 single point with density of states (12 atoms, 60 k-points, 480-point k-mesh for the density of states): 20 s on 16 vCPUs (AMD EPYC).", "r²SCAN+rVV10+SOC single point with density of states (12 atoms, 60 k-points, 480-point k-mesh for the density of states): 82 s on 16 vCPUs (AMD EPYC).", "r²SCAN+rVV10+SOC single point with band energies (12 atoms, 60 k-points, bands at 11 k-points): 35 s on 16 vCPUs (AMD EPYC).", "Together these used 69 vCPU-minutes."]}}